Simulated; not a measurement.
{"formula": "Ag4ICl8", "space_group": "C2/m", "property": "band gap", "method": {"name": "HSE06, without phonons or spin–orbit coupling", "program": "dft", "known_error": "In our tests HSE06 left no gap in two magnets that are measured to have one of about 1 eV or more."}, "notes": ["The calculation keeps the crystal's symmetry, so it could miss a gap that needs orbitals or charges to order, or atoms to pair.", "The remaining notes are on the crystal's structure and ground state.", "Without a U, r²SCAN+rVV10 can turn an insulating oxide or halide with moments into a metal.", "r²SCAN+rVV10 can give a metal moments that are too large, or that the real one lacks, and can choose the wrong order."], "caution": "The crystal's structure or ground state is in some doubt; see the notes after the results.", "structure": {"cell": {"a": 13.728, "b": 7.288, "c": 7.94, "beta": 118.27}, "sites": [["Ag", "2a", 0, 0, 0], ["Ag", "2b", 0, 0.5, 0], ["Ag", "4e", 0.25, 0.25, 0], ["I", "2c", 0, 0, 0.5], ["Cl", "4i", 0.2142, 0, 0.184], ["Cl", "4i", 0.2997, 0, 0.8197], ["Cl", "8j", 0.0073, 0.2503, 0.7314]], "relaxed_in": "r²SCAN+rVV10", "starting_structure": "a calculated one from the Alexandria database"}, "values": {"band_gap_eV": 0.0, "sizes_of_the_largest_moments_within_atomic_spheres_μB": {"Ag": 0.21, "Cl": 0.14}}, "ground_state": {"method": "r²SCAN+rVV10", "program": "dft", "energy_above_hull_meV_per_atom": 51, "band_gap_eV": 0.0, "band_gap_with_spin_orbit_eV": 0.0, "magnetic_order": "antiferromagnetic", "kind_of_order_is_decided_in_this_method": false}, "notes_on_the_results": {"notes": ["The remaining notes are on the crystal's structure and ground state.", "The magnetic order is undecided, since the lowest states are too close to rank with confidence.", "The ground state's Fermi level lies about 0.2 eV below a gap of about 0.8 eV, with 2 holes between them for every 26 atoms."]}, "run_times": {"this_property": ["HSE06 single point with band energies (26 atoms, 18 k-points, bands at 10 k-points, spin-polarised): 2.0 min on 32 vCPUs (Intel Xeon).", "PBEsol+U single point (26 atoms, 4 k-points, spin-polarised): 9 s on 4 vCPUs (AMD EPYC).", "HSE06 single point (26 atoms, 18 k-points, spin-polarised): 65 s on 32 vCPUs (Intel Xeon).", "Together these used 99 vCPU-minutes."]}}